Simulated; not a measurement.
{"formula": "Sr3MgAg3", "space_group": "C2/m", "property": "Bader charges", "method": {"name": "r²SCAN, with Bader's analysis of the density", "program": "our DFT code", "known_error": "In our tests on over 100 crystals, our DFT code's and VASP's mean charges of an element differed by 0.01 e in the median, and by about 0.3 e at most, in perchlorates, where our DFT code's match a calculation with all the electrons."}, "notes": ["Sites are numbered by element in the order of the structure's list, and are given only where an element's atoms differ by 0.05 e or more.", "A Bader charge is not an oxidation state: in a salt it's usually smaller, and in an alloy it also counts how the atoms share the space.", "Our own script averages the atoms' charges, and gives any maximum of the density on a bond between two like atoms of a non-metal or metalloid to those atoms.", "Electrons between the atoms, as in an electride, count as an atom's unless the density has a maximum there."], "structure": {"cell": {"a": 12.445, "b": 4.59, "c": 15.907, "beta": 110.36}, "sites": [["Sr", "4i", 0.0175, 0, 0.3783], ["Sr", "4i", 0.1037, 0, 0.9225], ["Sr", "4i", 0.2403, 0, 0.2306], ["Mg", "4i", 0.2587, 0, 0.5842], ["Ag", "4i", 0.3776, 0, 0.4582], ["Ag", "4i", 0.3977, 0, 0.9227], ["Ag", "4i", 0.4542, 0, 0.7632]], "relaxed_in": "r²SCAN", "starting_structure": "a calculated one from the Alexandria database"}, "values": {"mean_charges_e": {"Sr": 1.27, "Mg": 1.05, "Ag": -1.62}, "charges_of_unlike_sites_e": {"Ag1": -1.9, "Ag2": -1.31, "Ag3": -1.66}, "mean_basin_volumes_Å3": {"Sr": 23.8, "Mg": 13.4, "Ag": 42.7}}, "ground_state": {"method": "r²SCAN", "program": "our DFT code", "energy_above_hull_meV_per_atom": 14, "magnetic_order": "none"}, "run_times": {"this_property": ["Our DFT code, r²SCAN single point with Bader charges (14 atoms, 288 k-points): 26 s on 16 vCPUs (AMD EPYC)."]}}